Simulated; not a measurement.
{"formula": "YVO4", "space_group": "Cmcm", "property": "point defect", "of": {"defect": "interstitial H"}, "method": {"name": "DD-RSH-CAM supercell at one k-point, with the atoms held where r²SCAN left them after a search in PBEsol, and corrected for its size", "program": "Our DFT code for the hybrid's energies, with VASP 6.6.1 for the search and the defect's orbitals, our DFT code for the band gap and the permittivities, and pydefect 0.10.1 for the correction", "known_error": "Hydrogen's levels were 0.13 eV from measured ones on average in eight semiconductors, though in wide gaps it came out deep where a shallow state is also seen. Those checks against measurement, and any on this hybrid's levels in the notes, took its energies from VASP, and weren't repeated with our DFT code's, which are used here."}, "notes": ["Charges from +1 to −1 were calculated, in a supercell of 72 atoms whose images lie 9.7 Å apart. There, at one mean-value k-point, away from Γ, VASP relaxed twelve defect structures with PBEsol, and then, with r²SCAN, the best at each charge that the defect held. A relaxation stops, often at its first step in the second functional, once it is predicted to gain under 4 meV more in the first or 8 meV in the second, and that gain is counted. One that runs out of steps may have up to 50 meV left. The size correction (after Kumagai and Oba) uses a static permittivity of 9.8 to 16.8 by axis.", "Only its likeliest places were calculated, so a lower one may have been missed. Only the nearest neighbours are listed, so longer bonds may be left out.", "The remaining notes are on the crystal's structure and ground state.", "In our tests on thirteen oxides of pentavalent V, the gap in r²SCAN was from 13% narrower than the measured one to 30% wider, and more often wider."], "caution": "Some of these results are doubtful; see the notes after them.", "structure": {"cell": {"a": 5.781, "b": 8.639, "c": 7.165}, "sites": [["Y", "4a", 0, 0, 0], ["V", "4c", 0, 0.3648, 0.25], ["O", "8f", 0, 0.2555, 0.0582], ["O", "8g", 0.2452, 0.9757, 0.25]], "relaxed_in": "r²SCAN", "starting_structure": "a calculated one from the Open Quantum Materials Database"}, "values": {"host_band_gap_eV": 6.8, "stable_charges": [1, 0], "transition_levels": [{"charges": "+1/0", "above_valence_band_eV": 3.59, "below_conduction_band_eV": 3.21}]}, "ground_state": {"method": "r²SCAN", "program": "our DFT code", "energy_above_hull_meV_per_atom": 97, "magnetic_order": "none"}, "notes_on_the_results": {"notes": ["VASP then ran DD-RSH-CAM on three of the defect's structures and on the perfect cell, with the atoms held. Those are the states that were stable in r²SCAN or might become so, and the hybrid hasn't tested any other charge. The valence-band top is the perfect cell's highest level, moved by r²SCAN's step from its k-point to the true top, and the gap of 6.8 eV is DD-RSH-CAM's by our DFT code. DD-RSH-CAM's share of exact exchange falls from 100% at short range to 28% at long range, which is the inverse of the crystal's electronic permittivity, and is half way between at 0.4 Å. Where a band edge is made of d levels whose shell isn't full, DD-RSH-CAM's gap can be far too wide: by 1 to 3 eV in the monoxides from MnO to NiO (Liu et al., 2020, J. Phys.: Condens. Matter 32, 015502). In our tests it is 0.7 eV too wide in TiO₂, whose shell is empty, and in LiCoO₂, whose cobalt has no moment, it is 6.5 eV where HSE06 gives 4.2. Our DFT code then ran each of VASP's DD-RSH-CAM supercells again, with its own PAW files, starting from VASP's spins, and sought no other spin. The hybrid's energies and forces, the potentials for its size corrections and the perfect cell's levels are all our DFT code's. VASP's runs give only the shapes and heights of the defect's orbitals, which decide whether a state counts, and the atoms' shares of the spin.", "As the Fermi level rises through the gap, the defect's charge goes from +1 to 0. (+1/0) lies 3.59 eV above the valence-band top and 3.21 eV below the conduction-band bottom. No negative state was found to be stable in the gap.", "Counting from the valence-band top, the study from r²SCAN's energies, in HSE06's gap of 4.9 eV, has (+1/0) at 3.60 eV. That puts (+1/0) 1.27 eV below HSE06's conduction-band bottom.", "At a charge of +1, it has 2 O at 1.11 to 1.34 Å. At a charge of 0, with one unpaired electron and 93% of the atoms' spin on one V, it has 1 O at 1.02 Å.", "At a charge of 0, DD-RSH-CAM leaves a force of 1.8 eV/Å, net of any in the perfect cell, on an atom, so that state might gain up to some tenths of an eV by relaxing.", "The remaining notes are on the crystal's structure and ground state.", "The crystal lies 97 meV per atom above another structure of this formula, a measured one (COD 9009764) in space group I4_1/amd."]}, "run_times": {"this_property": ["Our DFT code, r²SCAN DFPT permittivity and Born charges with their ground state (12 atoms, 48 k-points, further k-points of its own for the field's response): 10 s on 16 vCPUs (AMD EPYC).", "Our DFT code, RPA@r²SCAN dielectric matrix at one q-point with its ground state (12 atoms, 4 k-points, 746 empty bands, 150 eV screening cutoff): 8 s on 16 vCPUs (AMD EPYC).", "Our DFT code, DD-RSH-CAM single point (12 atoms, 32 k-points): 22 s on 16 vCPUs (AMD EPYC).", "Our DFT code, DD-RSH-CAM's screened stand-in single point with band energies (12 atoms, 32 k-points, bands at 1 k-point): 53 s on 16 vCPUs (Intel Xeon).", "Our DFT code, r²SCAN single point (12 atoms, 48 k-points): 8 s on 4 vCPUs (Intel Xeon).", "Our DFT code, HSE06 single point with band energies (12 atoms, 32 k-points, bands at 1 k-point): 20 s on 16 vCPUs (AMD EPYC).", "Our DFT code, r²SCAN single point with band energies (12 atoms, 120 k-points, bands at 4 k-points): 14 s on 4 vCPUs (Intel Xeon).", "Our DFT code, r²SCAN DFPT Γ-point phonons, permittivity and Born charges with their ground state (12 atoms, 48 k-points, further k-points of its own for the field's response): 18 s on 16 vCPUs (AMD EPYC).", "pydefect, finite-size charge corrections, 16 runs: 2 to 4 s each on 4 vCPUs (AMD EPYC), summing to 49 s.", "Our DFT code, DD-RSH-CAM single point of a supercell, 4 runs (1 k-point): from 6.1 min (73 atoms) to 47 min (73 atoms, spin-polarised) on 4 vCPUs (Intel Xeon), summing to 74 min.", "Its runs, timed or not, include those on the perfect crystal, and the semilocal search for the defect's structures."]}}